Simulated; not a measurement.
{"formula": "Hf2ZrNi2Pd2As4", "space_group": "Pm", "property": "band gap", "method": {"name": "HSE06, without phonons or spin–orbit coupling, but for the values that name the coupling", "program": "dft", "known_error": "In our tests HSE06 closed several narrow gaps, of up to 0.3 eV, and an optical one of 0.75 eV. A zero can also be false where the real crystal has a lower symmetry."}, "values": {"band_gap_eV": 0.0, "band_gap_with_spin_orbit_eV": 0.0}, "structure": {"cell": {"a": 6.585, "b": 3.849, "c": 7.384, "beta": 91.03}, "sites": [["Hf", "1a", 0, 0, 0], ["Hf", "1b", 0.0692, 0.5, 0.6144], ["Zr", "1a", 0.5119, 0, 0.133], ["Ni", "1a", 0.9185, 0, 0.3634], ["Ni", "1b", 0.1568, 0.5, 0.2516], ["Pd", "1a", 0.392, 0, 0.7421], ["Pd", "1b", 0.6965, 0.5, 0.8701], ["As", "1a", 0.2869, 0, 0.419], ["As", "1a", 0.7874, 0, 0.6637], ["As", "1b", 0.2839, 0.5, 0.9479], ["As", "1b", 0.7914, 0.5, 0.2156]], "relaxed_in": "r²SCAN", "starting_structure": "a calculated one from the Open Quantum Materials Database"}, "ground_state": {"method": "r²SCAN", "program": "dft", "energy_above_hull_meV_per_atom": 6, "band_gap_eV": 0.0, "band_gap_with_spin_orbit_eV": 0.0, "magnetic_order": "none"}, "notes_on_the_results": {"notes": ["The valence and conduction bands overlap, by at least 0.52 eV.", "When HSE06 is made self-consistent with spin–orbit coupling, any gap is still under 0.05 eV."]}, "run_times": {"this_property": ["HSE06 single point with band energies (11 atoms, 105 k-points, bands at 12 k-points): 67 s on 16 vCPUs (Intel Xeon).", "HSE06+SOC single point with band energies (11 atoms, 105 k-points, bands at 3 k-points): 10 min on 32 vCPUs (Intel Xeon).", "Together these used 5.7 vCPU-hours."]}}